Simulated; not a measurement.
{"formula": "CePdIn2", "space_group": "Cmcm", "property": "orbital make-up of the electronic states", "method": {"name": "r²SCAN, with Löwdin's projections of the states", "program": "our DFT code", "known_error": "In our tests on 61 crystals, our DFT code and VASP agreed within 0.05 eV on a centre and 1 point on a share nine times in ten, but another choice of orbitals often changes a share by 10 to 60% of itself, and typically moves a centre by 0.1 eV, or by 0.3 for an early metal's d and 0.7 for a metal's p."}, "notes": ["Our DFT code projects the states on free atoms' orbitals, made orthogonal by Löwdin's method, and our own script averages over energy, so counts and shares are approximate.", "A shell's centre is the mean energy of the middle 80% of its filled states, over all its element's atoms, and its marks are the means around their 10% and 90% points. Its count includes its share of the bonds, so a formally empty shell has one too.", "Energies are from the Fermi level, and states are counted down to −12 eV, or −17 for Ce 5d, In 5s and In 5p. A shell may have gaps between its marks, so its centre is a mean and needn't be a level. Weight in a distant band can pull a mark far out, and the centre too.", "Densities of states are of both spins, and are converged to about 5%, except beside narrow peaks and in dips. Those at the Fermi level are averaged over about 0.1 eV, so beside a steep edge they take in its tail.", "The rest of the states lies in shells that aren't named, such as most elements' outer s, or in no orbital, as between the atoms. Most metals' empty p shells aren't projected on, so their neighbours' counts and shares take in part of that weight.", "The d shell of Ce is wide enough to take in part of the neighbours' states, so its weight in the filled states and at the Fermi level can be too high.", "These states are calculated without spin–orbit coupling, which would split Ce 4f and In 5p.", "The remaining notes are on the crystal's structure and ground state.", "r²SCAN leaves the 4f electron of trivalent Ce at the Fermi level, which can make an insulator a metal. A partly filled 4f shell has several states in r²SCAN, and a calculation can end in one that is up to 0.1 eV per atom above the lowest.", "r²SCAN can give a metal moments that are too large, or that the real one lacks, and can choose the wrong order."], "caution": "The crystal's structure or ground state is in some doubt; see the notes after the results.", "values": {"filled_shells": {"Ce 5d": {"electrons_per_atom": 2.1, "centre_eV": -2.32, "lower_mark_eV": -6.1, "upper_mark_eV": -0.2}, "Ce 4f": {"electrons_per_atom": 1.2, "centre_eV": -0.35, "lower_mark_eV": -1.4, "upper_mark_eV": -0.2}, "Pd 4d": {"electrons_per_atom": 9.2, "centre_eV": -3.28, "lower_mark_eV": -4.2, "upper_mark_eV": -2.2}, "In 5s": {"electrons_per_atom": 1.1, "centre_eV": -5.86, "lower_mark_eV": -7.8, "upper_mark_eV": -1.9}, "In 5p": {"electrons_per_atom": 2.1, "centre_eV": -2.57, "lower_mark_eV": -6.2, "upper_mark_eV": -0.5}}, "states_at_the_fermi_level_per_eV_per_atom": 0.68, "mean_states_per_eV_per_atom_in_ranges_from_the_fermi_level": {"−1.5 to 0 eV": 0.71, "−0.3 to 0 eV": 0.99, "0 to 0.3 eV": 0.56, "0 to 1.5 eV": 1.35}, "shares_at_the_fermi_level_percent": {"Ce 5d": 35, "In 5p": 34, "Ce 4f": 14, "Pd 4d": 6, "In 5s": 5, "the rest": 6}, "states_at_the_fermi_level_per_eV_per_atom_of_its_element": {"Ce 5d": 0.95, "Ce 4f": 0.37, "Pd 4d": 0.16, "In 5s": 0.07, "In 5p": 0.46}}, "structure": {"cell": {"a": 4.666, "b": 10.686, "c": 7.478}, "sites": [["Ce", "4c", 0, 0.079, 0.25], ["Pd", "4c", 0, 0.7952, 0.25], ["In", "8f", 0, 0.3617, 0.0504]], "relaxed_in": "r²SCAN", "starting_structure": "a calculated one from the Materials Project"}, "ground_state": {"method": "r²SCAN", "program": "our DFT code", "energy_above_hull_meV_per_atom": 0, "magnetic_order": "ferromagnetic", "kind_of_order_is_decided_in_this_method": false}, "notes_on_the_results": {"notes": ["Within 1.5 eV of the Fermi level the density of states, per eV and atom and averaged over about 0.1 eV, is highest (4.44) at the upper end of that range. Within 1.5 eV of the Fermi level it is lowest (0.41) at +0.30 eV.", "The remaining notes are on the crystal's structure and ground state.", "Learned potentials relaxed some other structures of this formula and put them higher, and DFT didn't calculate them, so one may still be lower.", "The magnetic order is undecided, since the lowest states are too close to rank with confidence.", "The magnetic order is in doubt, since the runs that ranked the orders may have filled the orbitals differently."]}, "run_times": {"this_property": ["Our DFT code, r²SCAN single point with density of states (8 atoms, 320 k-points, 2,025-point k-mesh for the density of states, spin-polarised): 86 s on 16 vCPUs (AMD EPYC)."]}}